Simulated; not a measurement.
{"formula": "VMn2As4", "space_group": "C2/m", "property": "electric field gradients and quadrupole couplings", "method": {"name": "r²SCAN", "program": "dft", "known_error": "In our tests on 74 crystals, none a known magnet or with a U, 83 quadrupole couplings lay typically 10% from the measured ones, but small ones can be far off, and in four salts with nearly degenerate d orbitals Fe's Mössbauer splittings were mostly 1.6 to 3 times too large."}, "notes": ["The gradients are for atoms at rest. Vzz is the tensor's principal value of largest size. A coupling is the size of eQVzz/h, for the isotope's tabulated quadrupole moment Q (Stone, IAEA, INDC(NDS)-0833, 2021). A site's number counts its element's sites in the structure's order.", "The gradients are those of the magnetic state, whose order, uneven filling of the orbitals or slight distortion can give a site a gradient or an asymmetry that the structure's symmetry forbids. Where it makes a site's atoms differ, the largest is given. An NQR line leaves out the hyperfine field of that order, which would split it.", "The remaining notes are on the crystal's structure and ground state.", "r²SCAN can give a metal moments that are too large, or that the real one lacks, and can choose the wrong order."], "caution": "Some of these results are doubtful; see the notes after them.", "values": {"sites": {"V": {"Vzz_1e21_V_per_m2": 2.73, "asymmetry": 0.55, "isotope": "51V", "quadrupole_coupling_size_MHz": 3.43, "highest_NQR_line_MHz": 0.711}, "Mn": {"Vzz_1e21_V_per_m2": -2.8, "asymmetry": 0.27, "isotope": "55Mn", "quadrupole_coupling_size_MHz": 22.4, "highest_NQR_line_MHz": 6.62}, "As1": {"Vzz_1e21_V_per_m2": -14.4, "asymmetry": 1.0, "isotope": "75As", "quadrupole_coupling_size_MHz": 109, "highest_NQR_line_MHz": 62.6}, "As2": {"Vzz_1e21_V_per_m2": -8.66, "asymmetry": 0.89, "Vzz_axis": "towards a neighbouring Mn", "isotope": "75As", "quadrupole_coupling_size_MHz": 65.2, "highest_NQR_line_MHz": 36.7}}}, "structure": {"cell": {"a": 12.738, "b": 3.463, "c": 6.214, "beta": 114.47}, "sites": [["V", "2a", 0, 0, 0], ["Mn", "4i", 0.2495, 0, 0.2821], ["As", "4i", 0.148, 0, 0.8327], ["As", "4i", 0.3902, 0, 0.697]], "relaxed_in": "r²SCAN", "starting_structure": "a calculated one from the Alexandria database"}, "ground_state": {"method": "r²SCAN", "program": "dft", "energy_above_hull_meV_per_atom": 60, "magnetic_order": "antiferromagnetic", "kind_of_order_is_decided_in_this_method": false}, "notes_on_the_results": {"notes": ["By Löwdin's projections, As1's p orbital along the axis of Vzz holds 1.33 electrons, and the two across it 1.15 each on average; As2's p orbital along the axis of Vzz holds 1.35 electrons, and the two across it 1.23 each on average. These counts move charge from anions to cations, so they compare only between sites with like neighbours, and to about 0.03 electron. In our tests an imbalance of under 0.2 electron followed the gradient poorly.", "At V and Mn, a coarser mesh of k-points may change the gradient by up to a quarter, or by 0.04 × 10²¹ V/m² where it is small.", "Where the asymmetry is near 1, Vzz's sign and axis say little.", "The remaining notes are on the crystal's structure and ground state.", "The magnetic order is undecided, since the lowest states are too close to rank with confidence."]}, "run_times": {"this_property": ["r²SCAN single point with electric field gradients, 2 runs (14 atoms, spin-polarised): 34 s (392 k-points) and 75 s (735 k-points) on 16 vCPUs (AMD EPYC).", "r²SCAN single point (14 atoms, 384 k-points, spin-polarised): 48 s on 16 vCPUs (AMD EPYC).", "Together these used 42 vCPU-minutes."]}}